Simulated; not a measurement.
{"formula": "Ti6CoZn5", "space_group": "Immm", "property": "electric field gradients and quadrupole couplings", "method": {"name": "r²SCAN", "program": "dft", "known_error": "In our tests on 74 crystals, none a known magnet or with a U, 83 quadrupole couplings lay typically 10% from the measured ones, but small ones can be far off, and in four salts with nearly degenerate d orbitals Fe's Mössbauer splittings were mostly 1.6 to 3 times too large."}, "notes": ["The gradients are for atoms at rest. Vzz is the tensor's principal value of largest size. A coupling is the size of eQVzz/h, for the isotope's tabulated quadrupole moment Q (Stone, IAEA, INDC(NDS)-0833, 2021). A site's number counts its element's sites in the structure's order.", "The remaining notes are on the crystal's structure and ground state.", "r²SCAN puts the magnetic metals Cr, Fe and Co too low in energy beside many of their compounds, so one that has been made can seem unstable, most of all where that element is among its competing phases.", "r²SCAN can give a metal moments that are too large, or that the real one lacks, and can choose the wrong order."], "caution": "Some of these results are doubtful; see the notes after them.", "structure": {"cell": {"a": 4.395, "b": 6.238, "c": 13.138}, "sites": [["Ti", "4g", 0, 0.2388, 0], ["Ti", "8l", 0, 0.2562, 0.3374], ["Co", "2b", 0, 0.5, 0.5], ["Zn", "2c", 0.5, 0.5, 0], ["Zn", "4i", 0, 0, 0.17], ["Zn", "4j", 0.5, 0, 0.3333]], "relaxed_in": "r²SCAN", "starting_structure": "a calculated one from the Alexandria database"}, "values": {"sites": {"Ti1": {"Vzz_1e21_V_per_m2": -1.49, "asymmetry": 0.28, "isotope": "49Ti", "quadrupole_coupling_size_MHz": 8.92, "highest_NQR_line_MHz": 1.9}, "Ti2": {"Vzz_1e21_V_per_m2": -1.25, "asymmetry": 0.3, "isotope": "49Ti", "quadrupole_coupling_size_MHz": 7.48, "highest_NQR_line_MHz": 1.59}, "Co": {"Vzz_1e21_V_per_m2": 1.15, "asymmetry": 0.13, "Vzz_axis": "towards a neighbouring Ti", "isotope": "59Co", "quadrupole_coupling_size_MHz": 11.7, "highest_NQR_line_MHz": 2.49}, "Zn1": {"Vzz_1e21_V_per_m2": -1.44, "asymmetry": 0.51, "isotope": "67Zn", "quadrupole_coupling_size_MHz": 4.25, "highest_NQR_line_MHz": 1.22}, "Zn2": {"Vzz_1e21_V_per_m2": -0.55, "asymmetry": 0.77, "isotope": "67Zn", "quadrupole_coupling_size_MHz": 1.61, "highest_NQR_line_MHz": 0.442}, "Zn3": {"Vzz_1e21_V_per_m2": -0.3, "asymmetry": 0.47, "isotope": "67Zn", "quadrupole_coupling_size_MHz": 0.875, "highest_NQR_line_MHz": 0.253}}}, "ground_state": {"method": "r²SCAN", "program": "dft", "energy_above_hull_meV_per_atom": 41, "magnetic_order": "antiferromagnetic"}, "notes_on_the_results": {"notes": ["By Löwdin's projections, Co's d orbitals hold 7.76 electrons, and dxy + dx²−y² − (dxz + dyz)/2 − dz² is +0.03, with z along the axis of Vzz. These counts move charge from anions to cations, so they compare only between sites with like neighbours, and to about 0.03 electron. A positive imbalance makes Vzz more positive, but uneven p orbitals, which aren't counted, often outweigh it.", "At Ti1, Ti2, Zn1, Zn2 and Zn3, a coarser mesh of k-points may change the gradient by up to a quarter, or by 0.04 × 10²¹ V/m² where it is small.", "The gradients are those of the magnetic state, whose order, uneven filling of the orbitals or slight distortion can give a site a gradient or an asymmetry that the structure's symmetry forbids. Where it makes a site's atoms differ, the largest is given. Vzz runs from −1.25 to −0.80 at Ti2. An NQR line leaves out the hyperfine field of that order, which would split it.", "The remaining notes are on the crystal's structure and ground state.", "In its magnetic order, a distortion strains the crystal by up to 0.2% and shifts atoms by up to 0.03 Å, which is averaged out in the structure that is given."]}, "run_times": {"this_property": ["r²SCAN single point with electric field gradients, 2 runs (24 atoms, spin-polarised): 2.1 min (288 k-points) and 3.6 min (600 k-points) on 16 vCPUs (AMD EPYC).", "r²SCAN single point (24 atoms, 288 k-points, spin-polarised): 2.4 min on 16 vCPUs (AMD EPYC).", "Together these used 2.1 vCPU-hours."]}}